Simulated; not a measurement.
{"formula": "Co3MnSe4", "space_group": "P-43m", "property": "dielectric response", "method": {"name": "r²SCAN+U (U = 2.3 eV on Co and 1.7 eV on Mn) finite displacements for the vibrations and the Born charges, by forces and Berry phases, and PBEsol+U (U = 3.32 eV on Co and 3.9 eV on Mn) perturbation theory for the electronic permittivity, at 0 K, in its magnetic order and averaged over that order's domains", "program": "dft", "known_error": "In our tests on magnetic insulators, nearly all with a U, PBEsol's electronic permittivity on its own structures was typically 17% above the measured one (17 crystals, whose mean errors ran from 5 to 40%), and in CrN, where it stood in as it does here, both permittivities were about 35% above those of one measured film."}, "notes": ["The indices and the reflectance, at normal incidence, hold well below the gap and above the vibrations, and the polarisability is by Clausius and Mossotti's relation.", "Tensors have x along a and y in the plane of a and b, and a Born tensor is that of the atom at its site's listed position, with a row for each direction of the field.", "The listed frequencies are harmonic, at Γ and transverse, with each degenerate set given once. Stability away from Γ wasn't calculated.", "The static permittivity is for a cell that keeps its shape, so it leaves out any part from a piezoelectric strain.", "The remaining notes are on the crystal's structure and ground state.", "r²SCAN's large moments can open a gap in a chalcogenide or pnictide of Fe, Co or Ni that is really a metal, as FeSe is, though a real gap may also be over twice as wide.", "r²SCAN can choose the wrong magnetic order, or give one to a crystal that really has none."], "caution": "Some of these results are doubtful; see the notes after them.", "values": {"static_permittivity": 10.6, "electronic_permittivity": 8.78, "ionic_permittivity": 1.79, "refractive_index": 2.96, "principal_refractive_indices": [2.963, 2.963, 2.963], "birefringence": 0.0, "reflectance_below_the_gap": 0.245, "electronic_polarisability_Å3_per_formula_unit": 32.3, "static_permittivity_tensor": [[10.6, 0, 0], [0, 10.6, 0], [0, 0, 10.6]], "electronic_permittivity_tensor": [[8.78, 0, 0], [0, 8.78, 0], [0, 0, 8.78]], "born_charges_e": [{"site": "Co", "mean": 1.48, "tensor": [[2.32, 0, 0], [0, 1.06, 0], [0, 0, 1.06]]}, {"site": "Mn", "mean": 1.41}, {"site": "Se", "mean": -1.46, "tensor": [[-1.46, 0.28, 0.28], [0.28, -1.46, 0.28], [0.28, 0.28, -1.46]]}], "infrared_active_frequencies_cm-1": [119, 164, 222, 268], "permittivity_that_each_adds": [0.16, 0.43, 1.14, 0.06], "other_optical_frequencies_cm-1": [80, 169, 183, 195], "highest_polar_longitudinal_frequency_cm-1": 270}, "structure": {"cell": {"a": 5.556}, "sites": [["Co", "3c", 0, 0.5, 0.5], ["Mn", "1b", 0.5, 0.5, 0.5], ["Se", "4e", 0.244, 0.244, 0.244]], "relaxed_in": "r²SCAN", "starting_structure": "a calculated one from the Alexandria database"}, "ground_state": {"method": "r²SCAN", "program": "dft", "energy_above_hull_meV_per_atom": 66, "magnetic_order": "antiferromagnetic"}, "notes_on_the_results": {"notes": ["In r²SCAN the gap is under 0.3 eV, so the crystal was relaxed again in r²SCAN+U, with a U of 2.3 eV on Co and 1.7 eV on Mn. These results are for that crystal, and the structure that is given is the one from which it began. The new cell is 9.4% larger, and its gap on the k-mesh is 1.39 eV.", "Perturbation theory here doesn't take r²SCAN with spin, so the electronic permittivity is PBEsol+U's, on the same structure. HSE06 gave no electronic permittivity. The response to a field didn't converge with the k-points of our usual mesh, and no finer one was run. So PBEsol stood in for HSE06, with a U of 3.32 eV on Co and 3.9 eV on Mn. In our tests PBEsol+U's value was 8 to 34% above HSE06's in seven magnets, and 81% in one with a narrow gap, so it doesn't compare well with another crystal's in HSE06.", "Of the 1.79 that the ions add to the mean permittivity, 1.14 comes from the vibration at 222 cm⁻¹ (kinetic energy 64% Co and 35% Se), 0.43 from that at 164 cm⁻¹ (69% Co and 26% Mn) and 0.16 from that at 119 cm⁻¹ (76% Se and 19% Mn). The polar vibrations' mean frequency, weighted by what each adds and taken over inverse squares, is 187 cm⁻¹.", "The lowest optical vibration's kinetic energy is 51% Se and 49% Co, and the highest one's 44% Mn, 30% Co and 26% Se.", "In r²SCAN+U the crystal relaxed again to a volume 9% larger than the given structure's. So the given structure's own values may differ.", "With so narrow a gap the electronic permittivity can be far off.", "For comparison, the crystal was relaxed again and calculated wholly in PBEsol, with a U of 3.32 eV on Co and 3.9 eV on Mn. Against the new cell's, its volume there is 6.9% smaller. Its gap on the k-mesh is then 0.75 eV. That gives a mean electronic permittivity of 10.00 and a static one of 11.6, with the lowest vibration at 77 cm⁻¹. That relaxation, and any run in PBEsol with phonons or Berry phases, count in this record's times, but not in its values.", "A separate calculation in HSE06, on the structure that is given, and free to go on to a finer k-mesh, gave a mean electronic permittivity of 7.05.", "The remaining notes are on the crystal's structure and ground state.", "In its magnetic order, a distortion strains the crystal by up to 1.8% and shifts atoms by up to 0.06 Å, which is averaged out in the structure that is given."]}, "run_times": {"this_property": ["r²SCAN+U single point, 4 runs (16 atoms, spin-polarised): from 24 s (16 k-points, light settings) to 52 s (24 k-points) on 4 vCPUs (Intel Xeon), summing to 2.3 min.", "r²SCAN+U single point (16 atoms, 112 k-points, spin-polarised): 34 s on 16 vCPUs (Intel Xeon).", "r²SCAN+U search for the lowest filling of the orbitals, 2 runs (16 atoms, spin-polarised, light settings): 42 s (8 k-points) and 2.4 min (12 k-points) on 4 vCPUs (Intel Xeon).", "r²SCAN+U relaxation (16 atoms, 24 k-points, spin-polarised, 6 steps): 30 s on 16 vCPUs (Intel Xeon).", "r²SCAN+U single point with band energies, 3 runs (16 atoms, 112 k-points, spin-polarised): from 20 s (bands at 20 k-points) to 1.8 min (bands at 71 k-points) on 16 vCPUs, summing to 2.9 min.", "r²SCAN+U finite-difference Γ-point phonons with their ground state (16 atoms, 48 k-points, spin-polarised): 5.5 min on 16 vCPUs (AMD EPYC).", "r²SCAN+U single point with Berry-phase polarisation, 29 runs (16 atoms, 80 k-points, spin-polarised): 24 s to 2.3 min each on 16 vCPUs, summing to 34 min.", "HSE06 single point (16 atoms, 12 k-points, spin-polarised): 4.2 min on 16 vCPUs (AMD EPYC).", "HSE06 DFPT permittivity and Born charges with their ground state (16 atoms, 12 k-points, spin-polarised): 74 min on 32 vCPUs (Intel Xeon).", "PBEsol+U single point, 6 runs (16 atoms, spin-polarised): from 10 s (16 k-points, light settings) to 41 s (24 k-points) on 4 vCPUs (Intel Xeon), summing to 2.3 min.", "PBEsol+U single point, 3 runs (16 atoms, spin-polarised): from 29 s (112 k-points) to 75 s (128 k-points) on 16 vCPUs (Intel Xeon), summing to 2.5 min.", "PBEsol+U search for the lowest filling of the orbitals, 3 runs (16 atoms, spin-polarised, light settings): from 14 s (12 k-points) to 77 s (8 k-points) on 4 vCPUs (Intel Xeon), summing to 2.2 min.", "PBEsol+U single point with band energies, 4 runs (16 atoms, spin-polarised): from 43 s (120 k-points, bands at 10 k-points) to 2.4 min (112 k-points, bands at 129 k-points) on 16 vCPUs (Intel Xeon), summing to 6.2 min.", "PBEsol+U DFPT permittivity and Born charges with their ground state (16 atoms, 72 k-points, further k-points of its own for the field's response, spin-polarised): 7.5 min on 16 vCPUs (Intel Xeon).", "PBEsol+U relaxation (16 atoms, 48 k-points, spin-polarised, 6 steps): 55 s on 16 vCPUs (Intel Xeon).", "PBEsol+U DFPT Γ-point phonons, permittivity and Born charges with their ground state (16 atoms, 120 k-points, further k-points of its own for the field's response, spin-polarised): 11 min on 16 vCPUs (Intel Xeon).", "Together these used 60 vCPU-hours."]}}